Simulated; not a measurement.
{"formula": "In2CrF4", "space_group": "P2/m", "property": "relaxed structure and formation energy", "method": {"name": "r²SCAN+U+rVV10 (U = 1 eV on Cr)", "program": "dft", "known_error": "On oxides and halides with a U in our tests, it missed measured formation enthalpies by 0.03 eV per atom and volumes by 2% on average; but in 131 F-rich crystals, r²SCAN+rVV10, mostly without a U, made every volume smaller than the measured one, by 6% on average. Its competing phases and elements may have used one too. Put on one zero, their energies agreed within 0.13 meV per atom in nine of ten, but about one magnetic run in fifty ended in another state."}, "notes": ["A learned potential took the relaxation's first steps, and DFT finished it. No distortion of lower symmetry was looked for, except any that an order of spins or orbitals brings, so the crystal may be unstable against one.", "The hull is built from a list of measured and predicted phases of these elements, in the same method. Most of those were relaxed by a learned potential and then loosely by DFT, which in a few left the potential's cell as it was.", "The energies of the metals with a U, and of O₂, F₂ and Cl₂, each have a shift that is fitted to measured formation enthalpies.", "In our tests on fluorides of Cr and Co, the method favoured the metal's higher valence by about 0.2 eV per metal atom, which bears on the energy above the hull.", "The states at the Fermi level are averaged over about 0.1 eV.", "A label such as F1 counts that element's sites, in the structure's order.", "The formation energy is relative to fcc In, Cr's fitted energy and F₂'s fitted energy.", "Our list of phases has no other structure of this formula, so none was compared.", "r²SCAN+U+rVV10 can choose the wrong magnetic order, or give one to a crystal that really has none."], "caution": "Some of these results are doubtful; see the notes after them.", "structure": {"cell": {"a": 4.926, "b": 3.127, "c": 7.743, "beta": 106.65}, "sites": [["In", "2m", 0.3109, 0, 0.6232], ["Cr", "1b", 0, 0.5, 0], ["F", "2m", 0.0762, 0, 0.8524], ["F", "2n", 0.443, 0.5, 0.1811]], "relaxed_in": "r²SCAN+U+rVV10 (U = 1 eV on Cr)", "before_relaxation": {"source": "a calculated one from the Alexandria database", "space_group": "P2/m", "cell": {"a": 5.148, "b": 3.288, "c": 8.704, "beta": 103.12}, "sites": [["In", "2m", 0.3443, 0, 0.665], ["Cr", "1b", 0, 0.5, 0], ["F", "2m", 0.1311, 0, 0.8873], ["F", "2n", 0.3817, 0.5, 0.1945]]}}, "values": {"formation_energy_eV_per_atom": -2.122, "energy_above_hull_meV_per_atom": 155, "band_gap_eV": 0.0, "states_at_fermi_level_per_eV_per_atom": 0.12, "unenhanced_sommerfeld_coefficient_mJ_per_K2_per_mol_of_atoms": 0.29, "density_g_per_cm3": 5.2, "volume_Å3_per_atom": 16.33, "magnetic_order": "antiferromagnetic", "kind_of_order_is_decided_in_this_method": false, "net_moment_μB_per_formula_unit": 0.0, "dimensions_of_bonding": 3, "is_polar": false, "nearest_neighbours_Å": {"Cr–F": 2.03, "In–F": 2.27}, "neighbours": {"In": "3 F (2 at 2.27 and 1 at 2.38 Å) and 4 In (1 at 3.02, 1 at 3.11 and 2 at 3.13 Å)", "Cr": "6 F (4 at 2.03 and 2 at 2.23 Å) [CrF₆ octahedron, angles 80 to 100°]", "F1": "2 Cr at 2.03 Å (100° apart) and 1 In at 2.38 Å", "F2": "1 Cr at 2.23 Å and 2 In at 2.27 Å"}, "shortest_distances_of_other_pairs_Å": {"Cr–Cr": 3.13, "In–Cr": 3.98}, "lowest_mixture_of_other_formulas": [{"formula": "CrF3", "space_group": "R-3c", "share_of_atoms": 0.381, "formation_energy_eV_per_atom": -3.045, "structure_is_from": "the Materials Project"}, {"formula": "InCrF6", "space_group": "R-3", "share_of_atoms": 0.381, "formation_energy_eV_per_atom": -2.931, "structure_is_from": "Alexandria"}, {"formula": "In", "share_of_atoms": 0.238}], "energy_above_that_mixture_meV_per_atom": 155}, "notes_on_the_results": {"notes": ["Through its 3 F, In shares corners with 2 In (In–F–In 87°) and 4 Cr. Through its 6 F, Cr shares edges with 2 Cr, and corners with 8 In.", "The crystal's strongest bonds, judged by their lengths, formed layers before its relaxation, and now form a three-dimensional network. A bond that joins them, In–In, has shortened from 3.59 to 3.02 Å.", "The magnetic order is undecided, since the lowest states are too close to rank with confidence.", "Occupations of the d shells' natural orbitals, out of 1 for each spin, with U = 1 eV on Cr: Cr, majority 0.99 × 3, 0.93, 0.16 and minority 0.12, 0.08, 0.04 × 2, 0.03.", "The electrons with a U may settle in several states, and this is the lowest that a search found in this cell.", "Its electrons could fill whole bands, but these overlap the next by at least 0.72 eV.", "The crystal comes out as a metal with its U, which suits insulators: a U favours moments, and an order of charges or orbitals that would open a gap can be missed."]}, "run_times": {"relaxation_and_ground_state": ["The learned potential PET-OMat, first guess at the structure, which DFT may not use (7 atoms): 7 s on 4 vCPUs (AMD EPYC).", "r²SCAN+U+rVV10 single point, 6 runs (spin-polarised): from 10 s (14 atoms, 24 k-points, light settings) to 15 s (7 atoms, 240 k-points, light settings) on 4 vCPUs (AMD EPYC), summing to 76 s.", "r²SCAN+U+rVV10 single point, 26 runs (spin-polarised): from 8 s (14 atoms, 144 k-points, light settings) to 42 s (28 atoms, 192 k-points) on 16 vCPUs (AMD EPYC), summing to 6.2 min.", "r²SCAN+U+rVV10 search for the lowest filling of the orbitals, 2 runs (spin-polarised, light settings): 13 s (14 atoms, 12 k-points) and 51 s (7 atoms, 18 k-points) on 4 vCPUs (AMD EPYC).", "r²SCAN+U+rVV10 relaxation, 7 runs (spin-polarised): from 26 s (7 atoms, 324 k-points, 8 steps) to 1.7 min (28 atoms, 192 k-points, 6 steps) on 16 vCPUs (AMD EPYC), summing to 5.7 min.", "r²SCAN+U+rVV10 single point with band energies (14 atoms, 384 k-points, bands at 309 k-points, spin-polarised): 35 s on 16 vCPUs (AMD EPYC).", "Together these used 3.5 vCPU-hours."]}}